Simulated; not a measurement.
{"material": "amorphous SiO₂/largely crystalline HfO₂ with an oxide layer of 75% Sr and 25% Ca", "family": "dipole layers between amorphous silica and largely crystalline hafnia", "design": {"dopant": "Sr", "codopant": "Ca", "share": 25}, "added_cations_1e14_per_cm2": {"Ca": 1.81, "Sr": 5.44}, "method": "Learned potentials made this structure. NEP89 quenched the two films, and PET-MAD relaxed them, and then, with every mass set to 25 u, melted the middle of the stack at 5000 K, held it at 3200 K for 4.5 ps, cooled it to 1400 K in 9 ps and then to 100 K, and relaxed it. r²SCAN at 500 eV (PAW, Γ point, dipole correction) then relaxed it for up to 12 steps, towards 0.12 eV/Å. Atoms tagged 0 stayed where the potentials put them, and those tagged 2 moved as one body. The undoped stacks' and crystalline oxides' values were calculated beforehand in the DFT code, with the same PAW files. A threshold shift is the vacuum step of a blank, which is the same stack with a layer of HfO₂, less this stack's.", "check_against_measurements": "This method missed its check: for six elements, differences between mean shifts were 0.32 V off, where 0.25 was allowed and predicting no change gives 0.44. That supports a large change's direction, and not its size. The other quantities are unchecked. No measured shift was compared for Ca. Measured with Sr alone, in other stacks: the most negative of five caps of unknown dose (Kirsch et al., Applied Physics Letters, 2008), whose shifts were 0.25 to 0.6 V in size (Sivasubramani et al., VLSI Symposium 2007).", "limits": "There is no silicon channel, gate metal or fixed charge, and the layer was put at the interface by hand. The potentials have no explicit long-range electrostatics. PET-MAD's energies favour large dipoles more than r²SCAN's do, so it probably exaggerates differences between layers. The slab's free faces can set its gap. The melt's height is fixed by an assumed volume for each oxide, which the added thickness mostly repeats.", "note": "This is one small glass. Its step scatters from glass to glass by 0.6 to 1.2 V, depending on the layer, so only the mean of many is a prediction. A state's shares are as the DFT code divides it among the atoms, and another division would give other shares.", "zero_of_the_shifts": "The blank only adds HfO₂ to HfO₂, which should shift nothing, yet its vacuum step lies 0.26 ± 0.05 V from that of the stack with no layer, for an unknown cause. So the zero of these shifts is unsure by about that much, and those from the blank were mostly more negative than the measured ones.", "threshold_shift_of_all_cells_V": {"mean": -1.085, "standard_error": 0.088, "cells": 127, "mean_from_the_stack_with_no_layer": -0.816}, "r2SCAN": {"vacuum_step_hafnia_less_silica_eV": 1.702, "slab_gap_eV": 2.177, "highest_filled_state_shares": {"O": 0.95, "Si": 0.0, "Hf": 0.05, "Ca": 0.0, "Sr": 0.0}, "lowest_empty_state_shares": {"O": 0.6, "Si": 0.38, "Hf": 0.0, "Ca": 0.0, "Sr": 0.01}, "threshold_shift_V": -2.991, "largest_force_left_eV_per_angstrom": 0.109, "dopants": {"Ca": {"effective_coordination_number": 4.21, "oxygen_bond_angstrom": 2.3, "share_of_its_oxygens_on_Si": 0.7, "share_of_its_oxygens_on_Hf": 0.4}, "Sr": {"effective_coordination_number": 4.75, "oxygen_bond_angstrom": 2.498, "share_of_its_oxygens_on_Si": 0.54, "share_of_its_oxygens_on_Hf": 0.46}}, "Si_O_Si_bridges": 41, "oxygens_on_one_Si": 13, "O_O_bonds": 0}, "structure_from_the_learned_potentials": {"cell_angstrom": [10.5, 10.5, 29.0], "elements": "O O O Si O Si Si Si Si O O O Si O O Si O O Si O Si O O Si O Si O Si O Si O O O O O Si O O Si O Si O O O O O O Si O O O O O O O Si O Si Si Si Si O Si O O O O O Si O O O O Hf O Hf Hf O O O O O O O O O Hf Hf O O O Hf O Hf O O O O Hf O Hf O O O Hf O Hf Hf O O O O Hf Hf Hf O Hf Hf O Hf O O O Hf Hf Hf O O O Hf O Hf O O O O O O O O Hf O O O O Ca O Sr Sr Sr O Sr Sr Sr O Ca O O O O", "tags": "1010011110010111110000110000100011111101010100100001000111101011010101002212212212222111212111222221221121112122122111121111221212211121211112221111111111111111", "positions_angstrom": [[3.028, 5.325, 10.031], [8.64, 5.703, 7.53], [4.43, 9.667, 7.842], [5.654, 4.928, 6.72], [6.681, 10.021, 8.83], [5.318, 0.316, 8.544], [0.425, 3.89, 11.991], [4.136, 7.966, 11.585], [1.704, 4.889, 9.317], [6.353, 4.644, 8.167], [8.553, 8.902, 7.412], [1.437, 1.576, 9.814], [1.719, 0.686, 8.511], [1.001, 2.204, 15.549], [9.293, 4.03, 12.212], [0.423, 0.942, 16.355], [4.674, 0.851, 9.933], [0.599, 10.27, 11.731], [2.967, 1.622, 5.942], [2.766, 3.223, 5.631], [8.082, 9.222, 8.909], [2.188, 3.916, 8.0], [8.827, 8.786, 10.158], [1.405, 1.068, 11.386], [8.873, 7.211, 5.383], [7.969, 4.474, 8.377], [9.904, 9.843, 5.371], [2.728, 4.519, 6.584], [6.097, 5.503, 13.852], [0.227, 0.651, 5.912], [0.451, 7.987, 6.752], [4.494, 1.259, 5.448], [7.436, 0.628, 14.141], [6.627, 8.078, 13.914], [8.291, 4.644, 9.909], [3.384, 8.768, 8.726], [2.177, 9.77, 9.141], [2.778, 7.583, 12.302], [8.563, 2.838, 5.989], [0.745, 2.292, 12.238], [8.208, 5.837, 5.959], [6.205, 3.003, 14.147], [2.876, 1.287, 7.536], [5.373, 6.939, 11.838], [8.455, 3.114, 7.603], [5.592, 3.574, 5.855], [5.623, 1.402, 12.234], [9.53, 8.482, 6.198], [0.432, 0.506, 7.527], [6.58, 5.996, 5.912], [1.726, 0.815, 5.25], [4.641, 9.486, 11.993], [4.114, 5.325, 6.846], [0.811, 6.047, 8.539], [7.326, 1.817, 5.574], [6.565, 6.863, 12.973], [7.893, 6.292, 12.091], [4.482, 0.497, 11.557], [5.689, 4.125, 13.088], [1.43, 6.865, 7.287], [6.066, 1.352, 13.86], [1.761, 5.754, 6.136], [8.068, 4.786, 11.513], [0.662, 4.241, 10.401], [8.563, 4.352, 5.303], [6.626, 4.035, 11.721], [5.712, 1.647, 7.687], [4.137, 8.136, 9.961], [5.797, 2.002, 6.116], [0.086, 8.396, 18.02], [2.737, 7.598, 7.917], [9.898, 2.016, 5.608], [8.32, 3.117, 21.937], [9.794, 10.116, 23.321], [4.31, 10.349, 17.854], [9.795, 3.116, 23.322], [1.956, 8.366, 22.218], [7.018, 8.397, 20.104], [0.589, 4.864, 23.689], [3.069, 6.616, 21.934], [7.232, 3.118, 18.164], [5.79, 6.618, 21.74], [8.648, 1.367, 23.75], [3.397, 4.866, 23.748], [8.318, 6.619, 21.938], [4.451, 1.392, 19.947], [5.717, 3.081, 19.574], [10.227, 8.266, 15.542], [0.589, 8.366, 23.692], [6.984, 10.084, 18.06], [5.789, 10.116, 21.741], [5.506, 10.032, 19.524], [4.498, 8.29, 19.535], [0.744, 6.636, 19.337], [0.543, 3.115, 21.734], [5.838, 1.365, 23.697], [3.072, 3.116, 21.933], [8.649, 8.368, 23.75], [4.543, 3.115, 23.324], [6.92, 1.382, 20.086], [7.207, 1.367, 22.225], [3.396, 1.367, 23.747], [1.95, 3.095, 18.003], [1.828, 6.128, 17.758], [7.208, 4.867, 22.224], [9.671, 8.529, 13.692], [5.654, 6.754, 19.67], [0.644, 9.984, 19.415], [0.54, 10.115, 21.735], [6.961, 4.815, 20.125], [0.541, 6.616, 21.735], [8.65, 4.868, 23.749], [8.409, 8.368, 18.4], [7.205, 8.367, 22.227], [1.958, 4.864, 22.218], [1.785, 1.271, 20.021], [3.139, 4.679, 17.752], [3.233, 1.376, 18.37], [10.201, 4.547, 18.591], [4.54, 10.115, 23.325], [1.602, 8.351, 20.099], [4.808, 0.856, 14.698], [1.771, 4.917, 20.135], [8.276, 5.059, 18.456], [1.957, 1.366, 22.218], [9.794, 6.616, 23.321], [9.206, 6.713, 19.32], [5.838, 4.865, 23.694], [8.425, 8.341, 16.414], [4.541, 6.614, 23.324], [5.793, 3.115, 21.74], [8.252, 1.256, 18.478], [0.856, 6.731, 15.168], [4.53, 2.872, 17.83], [3.396, 8.366, 23.746], [4.624, 5.078, 19.057], [0.589, 1.367, 23.689], [9.655, 2.03, 19.567], [3.556, 4.695, 15.815], [9.192, 10.04, 19.329], [0.718, 3.164, 19.639], [3.068, 10.116, 21.934], [8.317, 10.117, 21.937], [5.837, 8.366, 23.699], [8.407, 4.988, 16.525], [2.687, 6.057, 14.045], [1.343, 0.453, 17.66], [0.155, 4.55, 16.005], [0.263, 7.874, 11.782], [6.23, 9.469, 15.759], [0.411, 10.178, 15.329], [4.575, 3.698, 10.23], [6.127, 4.392, 16.207], [2.964, 2.489, 14.284], [9.391, 1.228, 16.816], [9.541, 0.196, 13.499], [4.174, 3.997, 12.666], [1.2, 4.7, 13.098], [6.879, 6.675, 18.078], [2.999, 1.104, 11.883]]}, "structure_after_r2SCAN": {"cell_angstrom": [10.5, 10.5, 29.0], "elements": "O O O Si O Si Si Si Si O O O Si O O Si O O Si O Si O O Si O Si O Si O Si O O O O O Si O O Si O Si O O O O O O Si O O O O O O O Si O Si Si Si Si O Si O O O O O Si O O O O Hf O Hf Hf O O O O O O O O O Hf Hf O O O Hf O Hf O O O O Hf O Hf O O O Hf O Hf Hf O O O O Hf Hf Hf O Hf Hf O Hf O O O Hf Hf Hf O O O Hf O Hf O O O O O O O O Hf O O O O Ca O Sr Sr Sr O Sr Sr Sr O Ca O O O O", "tags": "1010011110010111110000110000100011111101010100100001000111101011010101002212212212222111212111222221221121112122122111121111221212211121211112221111111111111111", "positions_angstrom": [[3.131, 5.376, 9.921], [8.64, 5.703, 7.53], [4.424, 9.69, 7.818], [5.654, 4.928, 6.72], [6.681, 10.021, 8.83], [5.317, 0.321, 8.553], [0.52, 3.934, 12.041], [4.16, 8.074, 11.574], [1.764, 4.922, 9.309], [6.353, 4.644, 8.167], [8.553, 8.902, 7.412], [1.431, 1.595, 9.792], [1.719, 0.686, 8.511], [1.272, 2.279, 15.471], [9.429, 4.32, 12.241], [0.781, 0.996, 16.307], [4.678, 0.882, 9.927], [0.802, 10.288, 11.771], [2.967, 1.622, 5.942], [2.766, 3.223, 5.631], [8.082, 9.222, 8.909], [2.188, 3.916, 8.0], [8.879, 8.824, 10.136], [1.445, 1.154, 11.388], [8.873, 7.211, 5.383], [7.969, 4.474, 8.377], [9.904, 9.843, 5.371], [2.728, 4.519, 6.584], [6.339, 5.725, 13.839], [0.227, 0.651, 5.912], [0.451, 7.987, 6.752], [4.494, 1.259, 5.448], [7.651, 0.892, 13.989], [6.794, 8.345, 13.792], [8.365, 4.663, 9.89], [3.391, 8.783, 8.711], [2.171, 9.766, 9.115], [2.813, 7.596, 12.236], [8.563, 2.838, 5.989], [0.583, 2.296, 12.164], [8.208, 5.837, 5.959], [6.272, 3.173, 14.135], [2.876, 1.287, 7.536], [5.444, 7.115, 11.852], [8.455, 3.114, 7.603], [5.592, 3.574, 5.855], [5.668, 1.55, 12.176], [9.53, 8.482, 6.198], [0.432, 0.506, 7.527], [6.58, 5.996, 5.912], [1.726, 0.815, 5.25], [4.524, 9.624, 12.013], [4.114, 5.325, 6.846], [0.811, 6.047, 8.539], [7.326, 1.817, 5.574], [6.705, 7.091, 12.912], [7.977, 6.498, 11.953], [4.483, 0.638, 11.572], [5.843, 4.362, 13.121], [1.43, 6.865, 7.287], [6.228, 1.517, 13.785], [1.761, 5.754, 6.136], [8.174, 4.96, 11.484], [0.802, 4.286, 10.455], [8.563, 4.352, 5.303], [6.756, 4.192, 11.747], [5.712, 1.647, 7.687], [4.196, 8.22, 9.944], [5.797, 2.002, 6.116], [0.404, 8.54, 17.888], [2.737, 7.598, 7.917], [9.898, 2.016, 5.608], [8.725, 3.263, 21.87], [10.199, 10.262, 23.255], [4.702, 10.493, 17.777], [10.201, 3.262, 23.255], [2.362, 8.512, 22.152], [7.393, 8.537, 20.032], [0.995, 5.01, 23.622], [3.475, 6.762, 21.867], [7.629, 3.235, 18.1], [6.196, 6.764, 21.673], [9.054, 1.513, 23.683], [3.802, 5.012, 23.681], [8.723, 6.765, 21.871], [4.857, 1.53, 19.88], [6.115, 3.213, 19.518], [10.524, 8.375, 15.564], [0.994, 8.513, 23.626], [7.353, 10.233, 18.0], [6.195, 10.262, 21.674], [5.894, 10.163, 19.481], [4.876, 8.433, 19.48], [1.112, 6.791, 19.28], [0.948, 3.261, 21.667], [6.243, 1.512, 23.63], [3.477, 3.262, 21.867], [9.054, 8.514, 23.684], [4.949, 3.261, 23.257], [7.334, 1.528, 20.021], [7.612, 1.513, 22.159], [3.801, 1.513, 23.68], [2.319, 3.226, 17.919], [2.138, 6.273, 17.656], [7.614, 5.013, 22.157], [9.807, 8.748, 13.772], [6.032, 6.898, 19.625], [0.986, 10.178, 19.387], [0.946, 10.261, 21.668], [7.354, 4.946, 20.056], [0.946, 6.763, 21.668], [9.055, 5.015, 23.682], [8.76, 8.496, 18.335], [7.61, 8.514, 22.16], [2.364, 5.011, 22.152], [2.212, 1.413, 19.965], [3.47, 4.845, 17.757], [3.633, 1.51, 18.313], [10.558, 4.653, 18.584], [4.946, 10.262, 23.258], [1.948, 8.518, 20.004], [5.022, 0.945, 14.642], [2.206, 5.067, 20.025], [8.653, 5.198, 18.41], [2.363, 1.513, 22.151], [10.199, 6.763, 23.255], [9.589, 6.852, 19.25], [6.243, 5.012, 23.627], [8.693, 8.475, 16.354], [4.946, 6.761, 23.257], [6.198, 3.261, 21.673], [8.636, 1.364, 18.421], [1.033, 6.805, 14.987], [4.906, 3.026, 17.768], [3.801, 8.512, 23.679], [5.014, 5.225, 18.993], [0.994, 1.513, 23.623], [10.153, 2.039, 19.429], [3.851, 4.849, 15.794], [9.539, 10.141, 19.29], [1.124, 3.288, 19.585], [3.474, 10.263, 21.868], [8.723, 10.263, 21.871], [6.242, 8.512, 23.632], [8.77, 5.108, 16.472], [2.881, 6.116, 13.983], [1.715, 0.597, 17.614], [0.498, 4.628, 15.98], [0.286, 7.952, 11.922], [6.508, 9.651, 15.756], [0.849, 10.223, 15.298], [4.624, 3.748, 10.366], [6.47, 4.582, 16.219], [3.298, 2.698, 14.423], [9.716, 1.222, 16.703], [9.809, 0.4, 13.63], [4.323, 4.289, 12.706], [1.431, 4.561, 13.16], [7.25, 6.791, 18.024], [3.044, 1.385, 11.848]]}, "run_times": ["melt and quench of 2 cells with the learned potential PET-MAD, 64 runs (160 atoms): 2,532 to 5,174 s each on 4 vCPUs (AMD EPYC, Intel Xeon).", "r²SCAN relaxation, 127 runs (160 atoms): 103 to 1,049 s each on 16 vCPUs (AMD EPYC, Intel Xeon).", "HSE06 single point, 4 runs (160 atoms): 415 to 643 s each on 16 vCPUs (AMD EPYC)."]}